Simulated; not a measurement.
{"formula": "La2S3", "space_group": "Pnma", "property": "point defect", "of": {"defect": "Mg on La's site", "site": ["La", "4c", 0.2645, 0.25, 0.9558]}, "method": {"name": "DD-RSH-CAM supercell at one k-point, with the atoms held where r²SCAN+rVV10 left them after a search in PBEsol, and corrected for its size", "program": "VASP 6.6.1, with our DFT code for the band gap and the permittivities, and pydefect 0.10.1 for the correction", "known_error": "Four deep acceptors' levels were 0.4 to 1.2 eV deeper than measured."}, "notes": ["Charges from +1 to −1 were calculated, in a supercell of 80 atoms whose images lie 11.2 Å apart. There, at one mean-value k-point, away from Γ, VASP relaxed twelve defect structures with PBEsol, and then, with r²SCAN+rVV10, the best at each charge that the defect held. A relaxation stops, often at its first step in the second functional, once it is predicted to gain under 4 meV more in the first or 8 meV in the second, and that gain is counted. One that runs out of steps may have up to 50 meV left. The size correction (after Kumagai and Oba) uses a static permittivity of 18 to 20 by axis. Of two sites it is on the one that is lowest at a charge of −1, by 0.24 eV in PBEsol. Its other charges were started only there, and on another site its levels may differ.", "VASP then ran DD-RSH-CAM on four of the defect's structures and on the perfect cell, with the atoms held. Those are the states that were stable in r²SCAN or might become so, and the hybrid hasn't tested any other charge. The valence-band top is the perfect cell's highest level, moved by r²SCAN's step from its k-point to the true top, and the gap of 1.9 eV is DD-RSH-CAM's by our DFT code. DD-RSH-CAM's share of exact exchange falls from 100% at short range to 14% at long range, which is the inverse of the crystal's electronic permittivity, and is half way between at 0.4 Å.", "This Mg has no valence electron left to give once the defect's charge is −1, so at +1 the further holes are on the host's atoms. Only the nearest neighbours are listed, so longer bonds may be left out.", "The remaining notes are on the crystal's structure and ground state.", "The gap in r²SCAN+rVV10 is typically 20 to 30% too narrow, by our tests."], "caution": "Some of these results are doubtful; see the notes after them.", "structure": {"cell": {"a": 7.587, "b": 4.15, "c": 15.844}, "sites": [["La", "4c", 0.145, 0.25, 0.2045], ["La", "4c", 0.2645, 0.25, 0.9558], ["S", "4c", 0.0103, 0.25, 0.3903], ["S", "4c", 0.1462, 0.25, 0.7802], ["S", "4c", 0.3714, 0.25, 0.567]], "relaxed_in": "r²SCAN+rVV10", "starting_structure": "a measured one from the Crystallography Open Database"}, "values": {"host_band_gap_eV": 1.92, "stable_charges": [1, -1], "transition_levels": [{"charges": "+1/-1", "above_valence_band_eV": 1.05, "below_conduction_band_eV": 0.87}]}, "ground_state": {"method": "r²SCAN+rVV10", "program": "our DFT code", "energy_above_hull_meV_per_atom": 0, "magnetic_order": "none"}, "notes_on_the_results": {"notes": ["As the Fermi level rises through the gap, the defect's charge goes from +1 to −1. (+1/−1) lies 1.05 eV above the valence-band top and 0.87 eV below the conduction-band bottom. It takes more than one electron at once (negative U), and there the charge 0 lies 0.17 eV higher.", "Counting from the valence-band top, the study from r²SCAN+rVV10's energies, in HSE06's gap of 1.7 eV, has (+1/0) at 0.61 eV; (0/−1) at 0.76 eV. That puts (+1/0) 1.12 eV and (0/−1) 0.97 eV below HSE06's conduction-band bottom. That study's energy at a charge of 0 isn't plain r²SCAN's, whose self-interaction tends to spread a carrier. The trapped hole's energy is taken from its orbital, as calculated in the same structure without that carrier.", "At a charge of −1, it has 6 S at 2.56 to 3.04 Å, where La had 7 S at 2.88 to 3.07 Å (of which 1 S is now 3.79 Å away), and lies 0.5 Å off the site. At a charge of +1, it has 5 S at 2.45 to 2.63 Å, where La had 7 S at 2.88 to 3.07 Å (of which 2 S are now 3.36 to 3.96 Å away), and lies 0.8 Å off the site, and one S atom has moved 1.8 Å towards the defect's site, and two S have formed a bond of 2.12 Å.", "With self-interaction taken out, the study in r²SCAN traps a hole 0.76 eV from the valence-band top, at a charge of 0. Methods can differ by half an eV or more on such a carrier, even on one structure.", "Much of the conduction-band bottom lies on La, whose 4f levels r²SCAN+rVV10 misplaces, so the defect's levels are less sure than usual.", "The remaining notes are on the crystal's structure and ground state.", "Learned potentials relaxed some other structures of this formula and put them higher, and DFT didn't calculate them, so one may still be lower."]}, "run_times": {"this_property": ["Our DFT code, r²SCAN DFPT permittivity and Born charges with their ground state (20 atoms, 40 k-points, further k-points of its own for the field's response): 56 s on 16 vCPUs (AMD EPYC).", "Our DFT code, RPA@r²SCAN dielectric matrix at one q-point with its ground state (20 atoms, 2 k-points, 2,081 empty bands, 150 eV screening cutoff): 2.4 min on 16 vCPUs (Intel Xeon).", "Our DFT code, DD-RSH-CAM single point (20 atoms, 30 k-points): 1.8 min on 32 vCPUs (AMD EPYC).", "Our DFT code, DD-RSH-CAM's screened stand-in single point with band energies (20 atoms, 30 k-points, bands at 1 k-point): 2.5 min on 32 vCPUs (Intel Xeon).", "Our DFT code, r²SCAN single point, 2 runs (20 atoms): 29 s (24 k-points) and 52 s (80 k-points) on 4 vCPUs (AMD EPYC).", "Our DFT code, r²SCAN single point with band energies (20 atoms, 24 k-points, bands at 44 k-points): 15 s on 16 vCPUs (AMD EPYC).", "Our DFT code, r²SCAN single point with band energies (20 atoms, 24 k-points, bands at 4 k-points): 21 s on 4 vCPUs (AMD EPYC).", "Our DFT code, HSE06 single point with band energies (20 atoms, 30 k-points, bands at 1 k-point): 2.1 min on 32 vCPUs (AMD EPYC).", "Our DFT code, r²SCAN single point with band energies (20 atoms, 40 k-points, bands at 4 k-points): 22 s on 4 vCPUs (AMD EPYC).", "Our DFT code, r²SCAN DFPT Γ-point phonons, permittivity and Born charges with their ground state (20 atoms, 40 k-points, further k-points of its own for the field's response): 1.7 min on 16 vCPUs (AMD EPYC).", "pydefect, finite-size charge corrections, 24 runs: 2 to 3 s each on 4 vCPUs, summing to 54 s.", "Its runs, timed or not, include those on the perfect crystal, and the semilocal search for the defect's structures."]}}